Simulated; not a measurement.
{"material": "Sr(001) on Y-ended YB₂(0001) (aluminium diboride structure)", "family": "metal films on borides", "design": {"metal": "Sr(001)", "substrate": "YB2(0001):Y"}, "interface": "Sr(001) on Y-ended YB₂(0001) (aluminium diboride structure)", "metal_structure": "fcc", "model": "A clean film on a clean face, at 0 K. It is strained to a common cell with at least six of its atoms to a layer, and never to a smaller one or a multiple of that, even where the two lattices match, so it usually meets the face at many different sites. The work of adhesion is the work to part them, or twice the metal's surface energy if that is less. The contact angle follows from it by the Young–Dupré equation.", "method": "r²SCAN+rVV10 with PAW at 450 eV, in the DFT code. The learned potential PET-MAD searched for the face's reconstruction and the film's placing, and DFT relaxed the lowest that it found, with the ceramic's lower half held and the film's outer layers rigid. There is no dipole correction. Each material's crystal and surface energy, and an insulator's band edges, were calculated once beforehand, and aren't among this design's timed runs.", "check_against_measurements": {"summary": "The work of adhesion was compared with published wetting, mostly read at second hand (Samsonov 1973, Passerone 2006 and 2007, and others). Nearly all is of liquid drops, whose works were divided by 0.78, the median ratio of the liquids' measured tensions to the calculated surface energies. On 18 pairs, changes were 1.21 J/m² off, against 1.36 for predicting none. All 18 were calculated to wet fully, though 13 were measured at over 90°, perhaps on oxidised faces. Each value is then twice the metal's surface energy, whatever the substrate. With one disputed pair, Cu on TiB₂, the method is no better than predicting no change. The height is unchecked. Those pairs are all on TiB₂, ZrB₂ and HfB₂, so the other borides are unchecked, as are films of Sb, Bi and compounds.", "properties": {"work of adhesion": {"bar": "missed, with an error in a change of 1.21 J/m² where at most 0.45 was allowed, and 55% of signs right where 80% were needed", "least_change_taken_as_resolved": "1.3 J/m²"}}}, "warnings": ["This face's ending names its highest atoms, or an ionic crystal's highest cation, which needn't make up its whole outer plane."], "work_of_adhesion_J_per_m2": 0.84, "work_to_part_J_per_m2": 1.07, "work_to_part_before_sides_relax_J_per_m2": 1.09, "work_to_part_by_PET_MAD_J_per_m2": 0.94, "given_back_as_sides_relax_J_per_m2": {"film": 0.01, "ceramic": 0.01}, "contact_angle_degrees": 0, "metal_surface_energy_J_per_m2": 0.42, "ceramic_surface_energy_mean_of_both_faces_J_per_m2": 3.16, "first_layer_above_highest_ceramic_atom_angstrom": 3.49, "first_layer_to_nearest_ceramic_atom": {"Sr–B": {"least_angstrom": 5.4, "mean_angstrom": 5.49, "film_atoms": 6, "film_atoms_near_the_least": 6, "near_means_within_angstrom": 0.35}, "Sr–Y": {"least_angstrom": 3.65, "mean_angstrom": 3.8, "film_atoms": 6, "film_atoms_near_the_least": 6, "near_means_within_angstrom": 0.35}}, "in_the_top_angstrom_of_a_cell_of_the_bare_face": "1 Y", "area_angstrom2": 112.8, "film_principal_strains": [0.0461, -0.0231], "angle_as_laid_between_film_shortest_in_plane_bond_and_face_shortest_repeat_degrees": 0.0, "k_mesh": [3, 2, 1], "crystals": ["YB₂ is indexed in P6/mmm, with a = 3.294 Å, c = 3.857 Å, as DFT relaxed it. It started from the Crystallography Open Database's entry 1510853, which PET-MAD relaxed first."], "structure_relaxed_by_PET_MAD": {"cell_angstrom": [[-4.942, -8.559, 0.0], [11.531, -2.853, 0.0], [0.0, 0.0, 33.201]], "elements": ["B", "B", "B", "B", "B", "B", "B", "B", "B", "B", "B", "B", "B", "B", "B", "B", "B", "B", "B", "B", "B", "B", "B", "B", "Y", "Y", "Y", "Y", "Y", "Y", "Y", "Y", "Y", "Y", "Y", "Y", "B", "B", "B", "B", "B", "B", "B", "B", "B", "B", "B", "B", "B", "B", "B", "B", "B", "B", "B", "B", "B", "B", "B", "B", "Y", "Y", "Y", "Y", "Y", "Y", "Y", "Y", "Y", "Y", "Y", "Y", "B", "B", "B", "B", "B", "B", "B", "B", "B", "B", "B", "B", "B", "B", "B", "B", "B", "B", "B", "B", "B", "B", "B", "B", "Y", "Y", "Y", "Y", "Y", "Y", "Y", "Y", "Y", "Y", "Y", "Y", "Sr", "Sr", "Sr", "Sr", "Sr", "Sr", "Sr", "Sr", "Sr", "Sr", "Sr", "Sr", "Sr", "Sr", "Sr", "Sr", "Sr", "Sr", "Sr", "Sr", "Sr", "Sr", "Sr", "Sr"], "positions_angstrom": [[1.645, -6.657, 5.5], [-1.65, -6.657, 5.5], [6.587, -9.51, 5.5], [3.292, -3.804, 5.5], [-0.002, -3.804, 5.5], [8.234, -6.657, 5.5], [4.939, -6.657, 5.5], [-0.002, -9.51, 5.5], [1.645, -0.951, 5.5], [9.881, -3.804, 5.5], [6.587, -3.804, 5.5], [3.292, -9.51, 5.5], [3.297, -7.608, 5.5], [0.002, -7.608, 5.5], [-3.292, -7.608, 5.5], [4.944, -4.755, 5.5], [1.65, -4.755, 5.5], [-1.645, -4.755, 5.5], [6.592, -7.608, 5.5], [6.592, -1.902, 5.5], [3.297, -1.902, 5.5], [0.002, -1.902, 5.5], [8.239, -4.755, 5.5], [4.944, -10.461, 5.5], [4.942, -8.559, 7.255], [1.647, -8.559, 7.255], [-1.647, -8.559, 7.255], [6.589, -5.706, 7.255], [3.295, -5.706, 7.255], [0.0, -5.706, 7.255], [-3.294, -5.706, 7.255], [8.236, -2.853, 7.255], [4.942, -2.853, 7.255], [1.647, -2.853, 7.255], [-1.647, -2.853, 7.255], [-4.942, -8.559, 7.255], [1.647, -6.657, 9.24], [-1.647, -6.657, 9.24], [6.589, -9.51, 9.24], [3.294, -3.804, 9.24], [-0.0, -3.804, 9.24], [8.236, -6.657, 9.24], [4.942, -6.657, 9.24], [-0.0, -9.51, 9.24], [1.647, -0.951, 9.24], [9.883, -3.804, 9.24], [6.589, -3.804, 9.24], [3.294, -9.51, 9.24], [3.294, -7.608, 9.24], [-0.0, -7.608, 9.24], [-3.294, -7.608, 9.24], [4.942, -4.755, 9.24], [1.647, -4.755, 9.24], [-1.647, -4.755, 9.24], [6.589, -7.608, 9.24], [6.589, -1.902, 9.24], [3.294, -1.902, 9.24], [-0.0, -1.902, 9.24], [8.236, -4.755, 9.24], [4.942, -10.461, 9.24], [4.94, -8.557, 11.153], [1.645, -8.558, 11.162], [-1.642, -8.554, 11.157], [6.589, -5.703, 11.162], [3.294, -5.704, 11.155], [-0.002, -5.706, 11.158], [-3.292, -5.701, 11.156], [8.231, -2.852, 11.156], [4.945, -2.85, 11.158], [1.647, -2.851, 11.157], [-1.652, -2.854, 11.155], [-0.002, 0.002, 11.156], [1.648, -6.653, 13.099], [-1.646, -6.658, 13.112], [6.591, -9.499, 13.079], [3.302, -3.802, 13.089], [-0.011, -3.804, 13.092], [8.243, -6.654, 13.111], [4.937, -6.659, 13.093], [-0.004, -9.507, 13.112], [1.663, -0.94, 13.082], [9.869, -3.812, 13.091], [6.589, -3.798, 13.112], [3.295, -9.513, 13.099], [3.3, -7.605, 13.094], [-0.005, -7.609, 13.114], [-3.279, -7.602, 13.089], [4.941, -4.751, 13.1], [1.648, -4.758, 13.086], [-1.648, -4.75, 13.112], [6.59, -7.61, 13.096], [6.589, -1.906, 13.113], [3.307, -1.891, 13.096], [-0.013, -1.91, 13.082], [8.241, -4.755, 13.11], [4.93, -10.459, 13.083], [4.952, -8.574, 14.952], [1.66, -8.549, 14.949], [-1.656, -8.558, 15.045], [6.577, -5.716, 14.945], [3.29, -5.692, 14.957], [0.012, -5.7, 14.967], [8.228, -8.557, 14.977], [8.24, -2.847, 15.006], [4.936, -2.86, 14.999], [1.643, -2.836, 14.877], [9.895, -5.702, 15.035], [11.532, -2.853, 14.855], [4.157, -7.201, 18.478], [2.785, -13.404, 18.478], [6.35, -11.014, 18.413], [9.922, -8.637, 18.5], [8.589, -14.861, 18.437], [0.601, -9.589, 18.484], [1.279, -6.474, 21.608], [-0.092, -12.658, 21.612], [3.483, -10.283, 21.604], [7.043, -7.91, 21.601], [5.682, -14.077, 21.597], [9.234, -11.714, 21.601], [4.157, -7.194, 24.668], [2.784, -13.376, 24.668], [6.353, -10.998, 24.668], [9.922, -8.62, 24.668], [8.549, -14.802, 24.668], [0.588, -9.572, 24.668], [1.274, -6.481, 27.701], [-0.099, -12.662, 27.701], [3.47, -10.285, 27.701], [7.039, -7.907, 27.701], [5.667, -14.089, 27.701], [9.236, -11.711, 27.701]]}, "structure_relaxed_by_DFT": {"cell_angstrom": [[-4.942, -8.559, 0.0], [11.531, -2.853, 0.0], [0.0, 0.0, 33.201]], "elements": ["B", "B", "B", "B", "B", "B", "B", "B", "B", "B", "B", "B", "B", "B", "B", "B", "B", "B", "B", "B", "B", "B", "B", "B", "Y", "Y", "Y", "Y", "Y", "Y", "Y", "Y", "Y", "Y", "Y", "Y", "B", "B", "B", "B", "B", "B", "B", "B", "B", "B", "B", "B", "B", "B", "B", "B", "B", "B", "B", "B", "B", "B", "B", "B", "Y", "Y", "Y", "Y", "Y", "Y", "Y", "Y", "Y", "Y", "Y", "Y", "B", "B", "B", "B", "B", "B", "B", "B", "B", "B", "B", "B", "B", "B", "B", "B", "B", "B", "B", "B", "B", "B", "B", "B", "Y", "Y", "Y", "Y", "Y", "Y", "Y", "Y", "Y", "Y", "Y", "Y", "Sr", "Sr", "Sr", "Sr", "Sr", "Sr", "Sr", "Sr", "Sr", "Sr", "Sr", "Sr", "Sr", "Sr", "Sr", "Sr", "Sr", "Sr", "Sr", "Sr", "Sr", "Sr", "Sr", "Sr"], "positions_angstrom": [[1.645, -6.657, 5.5], [-1.65, -6.657, 5.5], [6.587, -9.51, 5.5], [3.292, -3.804, 5.5], [-0.002, -3.804, 5.5], [8.234, -6.657, 5.5], [4.939, -6.657, 5.5], [-0.002, -9.51, 5.5], [1.645, -0.951, 5.5], [9.881, -3.804, 5.5], [6.587, -3.804, 5.5], [3.292, -9.51, 5.5], [3.297, -7.608, 5.5], [0.002, -7.608, 5.5], [-3.292, -7.608, 5.5], [4.944, -4.755, 5.5], [1.65, -4.755, 5.5], [-1.645, -4.755, 5.5], [6.592, -7.608, 5.5], [6.592, -1.902, 5.5], [3.297, -1.902, 5.5], [0.002, -1.902, 5.5], [8.239, -4.755, 5.5], [4.944, -10.461, 5.5], [4.942, -8.559, 7.255], [1.647, -8.559, 7.255], [-1.647, -8.559, 7.255], [6.589, -5.706, 7.255], [3.295, -5.706, 7.255], [0.0, -5.706, 7.255], [-3.294, -5.706, 7.255], [8.236, -2.853, 7.255], [4.942, -2.853, 7.255], [1.647, -2.853, 7.255], [-1.647, -2.853, 7.255], [-4.942, -8.559, 7.255], [1.647, -6.657, 9.24], [-1.647, -6.657, 9.24], [6.589, -9.51, 9.24], [3.294, -3.804, 9.24], [0.0, -3.804, 9.24], [8.236, -6.657, 9.24], [4.942, -6.657, 9.24], [0.0, -9.51, 9.24], [1.647, -0.951, 9.24], [9.883, -3.804, 9.24], [6.589, -3.804, 9.24], [3.294, -9.51, 9.24], [3.294, -7.608, 9.24], [-0.0, -7.608, 9.24], [-3.294, -7.608, 9.24], [4.942, -4.755, 9.24], [1.647, -4.755, 9.24], [-1.647, -4.755, 9.24], [6.589, -7.608, 9.24], [6.589, -1.902, 9.24], [3.294, -1.902, 9.24], [-0.0, -1.902, 9.24], [8.236, -4.755, 9.24], [4.942, -10.461, 9.24], [4.942, -8.562, 11.152], [1.645, -8.56, 11.158], [-1.643, -8.557, 11.153], [6.591, -5.705, 11.157], [3.294, -5.705, 11.152], [-0.001, -5.709, 11.156], [-3.293, -5.704, 11.156], [8.232, -2.854, 11.156], [4.946, -2.853, 11.157], [1.647, -2.851, 11.15], [-1.651, -2.856, 11.153], [0.0, -0.002, 11.15], [1.65, -6.656, 13.108], [-1.648, -6.656, 13.122], [6.595, -9.513, 13.096], [3.298, -3.798, 13.102], [-0.01, -3.812, 13.106], [8.238, -6.655, 13.123], [4.936, -6.663, 13.098], [0.001, -9.513, 13.122], [1.665, -0.941, 13.098], [9.866, -3.814, 13.112], [6.592, -3.806, 13.121], [3.292, -9.512, 13.114], [3.3, -7.605, 13.099], [-0.004, -7.61, 13.124], [-3.282, -7.6, 13.106], [4.941, -4.755, 13.113], [1.643, -4.75, 13.095], [-1.647, -4.758, 13.122], [6.586, -7.608, 13.108], [6.585, -1.899, 13.121], [3.309, -1.894, 13.113], [-0.018, -1.911, 13.097], [8.235, -4.753, 13.122], [4.934, -10.47, 13.102], [4.957, -8.589, 14.954], [1.663, -8.538, 14.964], [-1.649, -8.554, 15.015], [6.569, -5.724, 14.962], [3.283, -5.684, 14.959], [0.025, -5.712, 14.975], [8.212, -8.549, 14.981], [8.229, -2.833, 15.002], [4.945, -2.877, 14.999], [1.633, -2.826, 14.901], [9.888, -5.717, 15.01], [11.539, -2.872, 14.891], [4.161, -7.199, 18.491], [2.808, -13.364, 18.504], [6.352, -10.962, 18.498], [9.923, -8.623, 18.504], [8.578, -14.859, 18.501], [0.566, -9.581, 18.507], [1.274, -6.49, 21.618], [-0.094, -12.668, 21.624], [3.476, -10.29, 21.622], [7.047, -7.908, 21.617], [5.675, -14.093, 21.622], [9.235, -11.716, 21.626], [4.16, -7.199, 24.664], [2.788, -13.381, 24.664], [6.357, -11.004, 24.664], [9.926, -8.626, 24.664], [8.553, -14.808, 24.664], [0.591, -9.577, 24.664], [1.278, -6.486, 27.697], [-0.095, -12.668, 27.697], [3.474, -10.29, 27.697], [7.043, -7.913, 27.697], [5.67, -14.094, 27.697], [9.239, -11.717, 27.697]]}, "work_of_adhesion_is_capped": "The calculated work to part is larger than the metal's own work of cohesion, so the work of adhesion is the latter. The work to part is the interface's, and a margin of under about 0.1 J/m² doesn't settle which would break first.", "run_times": ["search of a film's placings with PET-MAD (132 atoms): 158 s on 16 vCPUs (AMD EPYC).", "r²SCAN+rVV10 relaxation of a slab, 5 runs (24 to 132 atoms): 20 to 183 s each on 16 vCPUs (AMD EPYC, Intel Xeon)."]}